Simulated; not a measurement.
{"formula": "CsSnPS4", "space_group": "Pnma", "property": "Bader charges", "method": {"name": "r²SCAN+rVV10, with Bader's analysis of the density", "program": "our DFT code", "known_error": "In our tests on over 100 crystals, our DFT code's and VASP's mean charges of an element differed by 0.01 e in the median, and by about 0.3 e at most, in perchlorates, where our DFT code's match a calculation with all the electrons."}, "notes": ["Sites are numbered by element in the order of the structure's list, and are given only where an element's atoms differ by 0.05 e or more.", "A Bader charge is not an oxidation state: in a salt it's usually smaller, and in an alloy it also counts how the atoms share the space.", "Our own script averages the atoms' charges, and gives any maximum of the density on a bond between two like atoms of a non-metal or metalloid to those atoms.", "The values leave out spin–orbit coupling.", "The remaining notes are on the crystal's structure and ground state.", "The gap in r²SCAN+rVV10 is typically 20 to 30% too narrow, by our tests."], "caution": "The crystal's structure or ground state is in some doubt; see the notes after the results.", "values": {"mean_charges_e": {"Cs": 0.83, "Sn": 1.14, "P": 1.63, "S": -0.9}, "charges_of_unlike_sites_e": {"S1": -0.87, "S2": -0.94, "S3": -0.9}, "mean_basin_volumes_Å3": {"Cs": 37.5, "Sn": 22.7, "P": 9.7, "S": 29.8}}, "structure": {"cell": {"a": 18.311, "b": 6.667, "c": 6.194}, "sites": [["Cs", "4c", 0.204, 0.25, 0.1156], ["Sn", "4c", 0.5009, 0.25, 0.7867], ["P", "4c", 0.4043, 0.25, 0.3093], ["S", "4c", 0.0169, 0.25, 0.1445], ["S", "4c", 0.3522, 0.25, 0.5955], ["S", "8d", 0.1217, 0.4992, 0.6351]], "relaxed_in": "r²SCAN+rVV10", "starting_structure": "a calculated one from the Materials Project"}, "ground_state": {"method": "r²SCAN+rVV10", "program": "our DFT code", "energy_above_hull_meV_per_atom": 16, "magnetic_order": "none"}, "notes_on_the_results": {"notes": ["The remaining notes are on the crystal's structure and ground state.", "The crystal's relaxation moved far from the starting structure."]}, "run_times": {"this_property": ["Our DFT code, r²SCAN+rVV10 single point with Bader charges (28 atoms, 60 k-points): 26 s on 16 vCPUs (AMD EPYC)."]}}